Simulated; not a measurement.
{"formula": "Hg2(AsO4)F", "space_group": "C2/c", "property": "point defect", "of": {"defect": "F on O's site", "site": ["O", "8f", 0.0852, 0.0593, 0.1381]}, "method": {"name": "r²SCAN supercell at one k-point, searched from several starting structures in PBEsol, relaxed in VASP, given its energies by single points in our DFT code, corrected for its size, and set against HSE06's band edges", "program": "VASP 6.6.1 for the supercells' structures, with our DFT code for their energies, our DFT code for the band edges and the permittivity, and pydefect 0.10.1 for the correction", "known_error": "This sort of defect wasn't checked systematically, but donors' levels deeper than 0.1 eV were 0.4 eV from measured ones on average, and anion vacancies' 0.6 eV; formation energies were 0.5 eV off for Schottky and Frenkel pairs, nearly all in halides, and a like calculation of neutral oxygen vacancies was 0.8 eV off. All those tests but the oxygen vacancies' had VASP's energies for the supercells, and not our DFT code's. The cells weren't relaxed again in our DFT code, which would usually change the energies only slightly."}, "notes": ["Only the nearest neighbours are listed, so longer bonds may be left out.", "The remaining notes are on the crystal's structure and ground state.", "The gap in r²SCAN is typically 20 to 30% too narrow, by our tests."], "structure": {"cell": {"a": 14.915, "b": 6.748, "c": 11.815, "beta": 124.04}, "sites": [["Hg", "8f", 0.0527, 0.2473, 0.4868], ["Hg", "8f", 0.1518, 0.3871, 0.8414], ["As", "8f", 0.1777, 0.1076, 0.3053], ["O", "8f", 0.0852, 0.0593, 0.1381], ["O", "8f", 0.1358, 0.2995, 0.3575], ["O", "8f", 0.1878, 0.0847, 0.904], ["O", "8f", 0.2034, 0.3414, 0.6752], ["F", "8f", 0.0124, 0.4147, 0.8913]], "relaxed_in": "r²SCAN", "starting_structure": "a guess, made by putting other elements into another crystal's structure, and relaxing or resizing it with learned potentials"}, "values": {"host_band_gap_eV": 2.21, "stable_charges": [1, 0], "transition_levels": [{"charges": "+1/0", "above_valence_band_eV": 2.18, "below_conduction_band_eV": 0.03, "kind": "shallow donor"}], "formation_energy_with_fermi_level_at_valence_band_top_eV": {"+1": -1.0, "0": 1.17, "-1": 3.63}, "formation_energy_with_fermi_level_in_mid_gap_eV": 0.1, "growth_for_these_energies": {"chemical_potentials_from_elements_at_0_K_eV": {"F": -2.28, "O": -0.59}, "in_equilibrium_with": ["solid Hg₃(AsO₄)₂ from the Materials Project", "solid HgF from the Materials Project", "solid HgAs₂O₆ from the Materials Project"]}}, "ground_state": {"method": "r²SCAN", "program": "our DFT code", "energy_above_hull_meV_per_atom": 0, "magnetic_order": "none"}, "notes_on_the_results": {"notes": ["Charges from +1 to −1 were calculated, in a supercell of 96 atoms whose images lie 11.8 Å apart. There, at one mean-value k-point, away from Γ, VASP relaxed twelve defect structures with PBEsol, and then, with r²SCAN, the best at each charge that the defect held. A relaxation stops, often at its first step in the second functional, once it is predicted to gain under 4 meV more in the first or 8 meV in the second, and that gain is counted. One that runs out of steps may have up to 50 meV left. The size correction (after Kumagai and Oba) uses a static permittivity of 10.7 to 15.9 by axis. Of three sites it is on the one that is lowest at a charge of +1, by 0.02 and 0.05 eV in PBEsol. Its other charges were started only there, and on another site its levels may differ. Of the four sites that O has, only three were calculated.", "Aligned by the mean electrostatic potential, HSE06's valence-band top lies 0.70 eV below r²SCAN's, and its conduction-band bottom 0.39 eV above r²SCAN's, whose gap is 1.11 eV with the supercell's settings. These values leave out spin–orbit coupling, which narrows the ground state's gap by 0.05 eV. Unless it is said below, a deep level stays put while those edges move, so its depth changes by that edge's shift.", "The formation energies and levels are from single points in our DFT code with r²SCAN, at the same k-point, on the structures that VASP relaxed: the perfect cell's and the defect's at charges of +1 and −1. The elements' energies are our DFT code's too, as the chemical potentials are. The structures, the spins, the orbitals that decide which states count and the band masses are VASP's. So are r²SCAN's own gap and band edges above.", "The level (+1/0) is shallow: no deeper state of its electron was found by a search that began in PBEsol, and a hydrogen-like model with a calculated band mass of 0.33 free-electron masses binds it by roughly 0.03 eV. No negative state was found to be stable in the gap (though the crossing (+1/−1) lies only 0.11 eV inside the conduction band).", "At a charge of +1, it has 1 As at 1.77 Å, where O had 1 As at 1.69 Å and 1 Hg at 2.15 Å (of which 1 Hg is now 2.51 Å away).", "At a charge of −1 it or the atoms near it can rearrange, but the best such structure that was found misses being stable by 0.25 eV where it comes nearest: it has 1 As at 2.03 Å and 2 Hg at 2.40 to 2.58 Å, where O had 1 As at 1.69 Å and 2 Hg at 2.15 to 2.60 Å (of which 1 Hg is now 3.00 Å away), and lies 1.3 Å off the site, and one O atom has moved 0.7 Å away from the defect's site.", "By these energies the crystal can't form from F₂ and O₂ at 1000 K and 1 bar (−1.09 eV for F and −1.10 eV for O), so the growth that needs the least of those gases is taken, whether or not it is the best.", "At a charge of −1 the extra electrons spread widely from each of the search's usual starting structures that settled in PBEsol, whose conduction band lies too low. So three distorted starting structures were relaxed again at a k-point where that band lies 0.75 eV higher. The lowest structure that kept those electrons localised was relaxed in r²SCAN at the usual k-point, and kept them there too.", "With the Fermi level less than 1.00 eV above the valence-band top its energy is below zero, so it would form until it had pushed the Fermi level back."]}, "run_times": {"this_property": ["Our DFT code, r²SCAN single point (32 atoms, 24 k-points): 27 s on 4 vCPUs (Intel Xeon).", "Our DFT code, r²SCAN single point (32 atoms, 72 k-points): 18 s on 16 vCPUs (Intel Xeon).", "Our DFT code, HSE06 single point with band energies (32 atoms, 45 k-points, bands at 1 k-point): 8.7 min on 32 vCPUs (Intel Xeon).", "Our DFT code, r²SCAN single point with band energies (32 atoms, 45 k-points, bands at 4 k-points): 13 s on 16 vCPUs (AMD EPYC).", "Our DFT code, r²SCAN DFPT Γ-point phonons, permittivity and Born charges with their ground state (32 atoms, 60 k-points, further k-points of its own for the field's response): 14 min on 16 vCPUs (Intel Xeon).", "pydefect, finite-size charge corrections, 12 runs: 2 to 3 s each on 4 vCPUs, summing to 29 s.", "Our DFT code, r²SCAN single point, 3 runs (96 atoms, 1 k-point): from 22 s to 52 s (charged cell) on 4 vCPUs, summing to 2.1 min.", "Its runs, timed or not, include those on the perfect crystal, and any on an element, but not those behind its hull of competing phases."]}}